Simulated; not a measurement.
{"formula": "Sr3NiRhO6", "space_group": "R-3c", "property": "relaxed structure and formation energy", "method": {"name": "r²SCAN+U (U = 2.4 eV on Ni)", "program": "dft", "known_error": "On oxides and halides with a U in our tests, it missed measured formation enthalpies by 0.03 eV per atom and volumes by 1% on average. Its competing phases and elements may have used any of our builds. Put on one zero, their energies agreed within 0.13 meV per atom in nine of ten, but about one magnetic run in fifty ended in another state."}, "notes": ["A learned potential took the relaxation's first steps, and DFT finished it. No distortion of lower symmetry was looked for, except any that an order of spins or orbitals brings, so the crystal may be unstable against one.", "The hull is built from a list of measured and predicted phases of these elements, in the same method. Most of those were relaxed by a learned potential and then loosely by DFT, which in a few left the potential's cell as it was.", "The energies of the metals with a U, and of O₂, F₂ and Cl₂, each have a shift that is fitted to measured formation enthalpies.", "The formation energy is relative to fcc Sr (ferromagnetic in r²SCAN, unlike the real metal; the moments lower that metal by about 8 meV per Sr atom), Ni's fitted energy, fcc Rh and O₂'s fitted energy.", "Our list of phases has no other structure of this formula, so none was compared.", "The calculation leaves out spin–orbit coupling, which is strong on Rh, and can change or remove the moments, and with them the order and any gap.", "r²SCAN+U can choose the wrong magnetic order, or give one to a crystal that really has none."], "caution": "Some of these results are doubtful; see the notes after them.", "structure": {"cell": {"a": 9.592, "c": 11.057}, "sites": [["Sr", "18e", 0.3657, 0, 0.25], ["Ni", "6a", 0, 0, 0.25], ["Rh", "6b", 0, 0, 0], ["O", "36f", 0.0259, 0.174, 0.3863]], "relaxed_in": "r²SCAN+U (U = 2.4 eV on Ni)", "before_relaxation": {"source": "a calculated one from the Materials Project", "space_group": "R-3c", "cell": {"a": 9.687, "c": 11.196}, "sites": [["Sr", "18e", 0.3651, 0, 0.25], ["Ni", "6a", 0, 0, 0.25], ["Rh", "6b", 0, 0, 0], ["O", "36f", 0.0246, 0.1743, 0.386]]}}, "values": {"formation_energy_eV_per_atom": -2.249, "energy_above_hull_meV_per_atom": 3, "band_gap_eV": 0.07, "gap_is_direct": false, "least_direct_gap_eV": 0.2, "density_g_per_cm3": 5.89, "volume_Å3_per_atom": 13.35, "magnetic_order": "ferrimagnetic", "kind_of_order_is_decided_in_this_method": false, "net_moment_μB_per_formula_unit": 1.0, "dimensions_of_bonding": 3, "is_polar": false, "nearest_neighbours_Å": {"Rh–O": 2.0, "Ni–O": 2.17, "Sr–O": 2.48}, "neighbours": {"Sr": "8 O at 2.48 to 2.74 Å", "Ni": "6 O at 2.17 Å [distorted NiO₆ trigonal prism]", "Rh": "6 O at 2.00 Å [RhO₆ octahedron, angles 85 to 95°]", "O": "1 Rh at 2.00 Å, 1 Ni at 2.17 Å (Rh–O–Ni 83°) and 4 Sr at 2.48 to 2.74 Å"}, "shortest_distances_of_other_pairs_Å": {"Ni–Rh": 2.76, "Sr–Rh": 3.19, "Sr–Ni": 3.51, "Sr–Sr": 3.57}, "lowest_mixture_of_other_formulas": [{"formula": "Sr4RhO6", "space_group": "R-3c", "share_of_atoms": 0.5, "formation_energy_eV_per_atom": -2.592, "structure_is_from": "the Materials Project"}, {"formula": "Sr2RhO4", "space_group": "I4_1/acd", "share_of_atoms": 0.318, "formation_energy_eV_per_atom": -2.301, "structure_is_from": "the Materials Project"}, {"formula": "NiO", "space_group": "Fm-3m", "share_of_atoms": 0.182, "formation_energy_eV_per_atom": -1.234, "structure_is_from": "the Materials Project"}], "energy_above_that_mixture_meV_per_atom": 3}, "measured": ["The measured Néel temperature is about 50 K, by muon spin rotation, on a polycrystal (Jain et al., arXiv:2411.12088, 2024).", "The measured direction of the moments is along c, at 5 K, by neutron diffraction, on a powder (Jain et al., arXiv:2411.12088, 2024)."], "notes_on_the_results": {"notes": ["Through its 8 O, Sr shares faces with 4 Sr and 2 Rh, edges with 4 Sr and 3 Ni, and corners with 4 Sr, 2 Ni and 2 Rh. Through its 6 O, Ni shares faces with 2 Rh, edges with 9 Sr, and corners with 6 Sr. Through its 6 O, Rh shares faces with 6 Sr and 2 Ni, and corners with 6 Sr.", "The relaxed crystal is itself among the listed phases, one from the Materials Project, and the Materials Project or the COD lists a sample in its space group.", "The magnetic order is undecided, since the lowest states are too close to rank with confidence.", "In its magnetic order, a distortion strains the crystal by up to 0.8% and shifts atoms by up to 0.04 Å, which is averaged out in the structure that is given. Before that averaging, Ni has 6 O (2 at 2.13, 2 at 2.18 and 2 at 2.20 Å); Rh has 6 O (4 at 1.99 and 2 at 2.03 Å).", "Occupations of the d shells' natural orbitals, out of 1 for each spin, with U = 2.4 eV on Ni: Ni, majority 1.00 × 3, 0.99 × 2 and minority 1.00, 0.99 × 2, 0.16, 0.14.", "The electrons with a U may settle in several states, and this is the lowest that a search found in this cell.", "The band gap is indirect, from a point near k = (0.36, 0.64, 0.14) to a point near k = (0.15, 0, 0.55). Both edges of the gap belong to the majority spin. The least direct gap within one spin lies at a point near k = (0, 0.19, 0.74). Here k is in the reciprocal axes of the conventional cell.", "The crystal has moments on Rh, which has no U, and in our tests on such compounds so narrow a gap in r²SCAN+U was typically a seventh of HSE06's."]}, "run_times": {"relaxation_and_ground_state": ["The learned potential PET-OMat, first guess at the structure, which DFT may not use (22 atoms): 7 s on 4 vCPUs (Intel Xeon).", "r²SCAN+U single point, 2 runs (22 atoms, 32 k-points, spin-polarised): 15 to 19 s each on 4 vCPUs (AMD EPYC).", "r²SCAN+U search for the lowest filling of the orbitals, 3 runs (22 atoms, spin-polarised, light settings): from 26 s to 2.0 min (both of those: 12 k-points) on 4 vCPUs (AMD EPYC), summing to 4.2 min.", "r²SCAN+U single point, 9 runs (22 atoms): from 14 s (16 k-points, spin-polarised, light settings) to 86 s (32 k-points, spin-polarised) on 4 vCPUs (AMD EPYC), summing to 5.3 min.", "r²SCAN+U single point, 22 runs (spin-polarised): from 12 s (22 atoms, 75 k-points, light settings) to 72 s (44 atoms, 48 k-points, light settings) on 16 vCPUs, summing to 14 min.", "r²SCAN+U relaxation, 9 runs (spin-polarised): from 30 s (22 atoms, 128 k-points, 2 steps) to 3.8 min (44 atoms, 180 k-points, 2 steps) on 16 vCPUs (AMD EPYC), summing to 12 min.", "r²SCAN+U single point with band energies, 2 runs (22 atoms, 360 k-points, spin-polarised): 49 s (bands at 33 k-points) and 1.7 min (bands at 231 k-points) on 16 vCPUs (AMD EPYC).", "Together these used 8.4 vCPU-hours."]}}